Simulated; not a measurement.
{"material": "amorphous Al₀.₈Si₀.₂O₁.₆ on Si₃Ge", "family": "amorphous insulators on silicon, germanium and other cubic channels", "design": {"channel": "Si3Ge", "host": "Al", "guest": "Si", "share": 0.2, "nitrogen": 0}, "what": "one periodic stack of amorphous Al₀.₈Si₀.₂O₁.₆ and Si₃Ge(001), with two interfaces", "formula": "Al44Ge24O104Si75", "method": "A stack is periodic, with two abrupt interfaces on Si₃Ge(001), and has no native oxide, interlayer, hydrogen or fixed charge. The insulator has just enough extra anions to take the electrons of the faces' cut bonds. The channel is an unstrained, ordered cell of eight atoms, and not a random alloy. The insulator was melted and quenched between the faces by the learned potential PET-MAD, with every mass set to 25 u, under restraints that keep the channel whole, its back bonds free of anions, the anions apart and the film unpolarised. Then r²SCAN relaxed it for up to about eight steps at one k-point, with the channel's inner planes held, and lined up the two sides by the potentials at their atoms. The insulator's edges are medians over 6 cells of the glass alone, which PET-MAD quenched and r²SCAN relaxed. They are from PBE0 with 1/ε∞ of exact exchange, in one snapshot of PET-MAD's zero-point and 300 K vibrations. The channel's edges are HSE06's at r²SCAN's lattice, with the valence edge raised as spin–orbit coupling raises r²SCAN's. The code is our DFT code, but for the channel's lattice and spin–orbit shift and the glass's ε∞, which are VASP's.", "check_against_measurements": {"summary": "This method failed its check, against internal photoemission from one group on 12 channels and photoemission from seven groups on silicon. Between channels, a change in the insulator's conduction edge over the channel's valence edge was 0.68 eV off (root mean square), where 0.5 was allowed and predicting no change gives 0.70. A change of insulator was 0.69 eV off for electrons, against 0.64, and 0.87 for holes, against 0.92. Without silica, both were about twice as far off as predicting no change. Against internal photoemission, the conduction edges of insulators other than silica lay 0.5 eV too low on silicon, on average, and 0.5 eV too high on germanium. Barriers for holes were 0.7 eV too high on average, and Al₂O₃'s and HfO₂'s on silicon 0.9 to 2.3 eV too high. Nine of the alloy channels weren't compared, SiGe among them. The channel's gap, which the barrier for electrons subtracts, is unchecked, as are the density, the permittivity and the bonds.", "properties": {}}, "caveats": ["The potential feels no long-range field, and it sets where the ions near the interface end up, and so the interface's dipole. Melting eight pairs again in r²SCAN moved their mean barriers by up to 0.7 eV, and the standard errors leave that out.", "A stack has a gap if r²SCAN gives it over 0.3 eV at its one k-point. The others are averaged in, and the mean is unsound if they are the majority.", "By our own rule, a cell is partly crystallised if its cations' strongest Bragg peak is over half a perfect crystal's. Glassy ones have 0.15 to 0.4 of it, and some lie between.", "The hybrid's gaps of these glasses can miss those of real films by about 2 eV either way. Silica's is 9.9 eV against a measured 8.9 (Afanas'ev and Stesmans, 2000)."], "against_photoemission": "This very pair wasn't compared. In the check's Al₂O₃ on Si, the insulator's conduction edge over the channel's valence edge is 1.37 eV below the median of 4 series of measurements (whose values span 0.6 eV), and the barrier for holes is 1.87 eV above the median of 6 series of measurements (whose values span 1.0 eV). This design may miss by another amount.", "this_stack": {"electron_barrier_ev": null, "hole_barrier_ev": null, "r2scan_gap_at_one_k_point_ev": 0.856}, "mean_of_all_stacks": {"electron_barrier_ev": null, "hole_barrier_ev": null, "percent_with_a_gap": 100.0}, "partly_crystallised": false, "strongest_bragg_peak_of_the_cations": 0.218, "mean_atom_of_the_channel_faces": {"bonds_to_insulator_anions": 2.0, "bonds_to_insulator_cations": 0.0, "bonds_along_the_face": 0.0, "share_with_under_four_bonds": 0.0}, "largest_force_left_ev_angstrom": 0.073, "quench_ps": 14.1, "structure_from_learned_potential": {"lattice_angstrom": [[10.99, 0.0, 0.0], [0.0, 10.99, 0.0], [0.0, 0.0, 33.019]], "sites_fractional": [["Si", 0.0053, 0.0437, 0.4244], ["Si", 0.241, 0.2173, 0.4223], ["Si", 0.9714, 0.4716, 0.4119], ["Si", 0.2419, 0.772, 0.4174], ["Si", 0.468, 0.953, 0.4199], ["Si", 0.7535, 0.2843, 0.4169], ["Si", 0.505, 0.5318, 0.415], ["Si", 0.7327, 0.7111, 0.4196], ["Ge", 0.129, 0.3614, 0.3782], ["Si", 0.3761, 0.1126, 0.3783], ["Ge", 0.1019, 0.8861, 0.379], ["Si", 0.3632, 0.6364, 0.375], ["Ge", 0.609, 0.3804, 0.3748], ["Si", 0.8672, 0.1362, 0.3781], ["Ge", 0.6228, 0.8608, 0.3788], ["Si", 0.8705, 0.6195, 0.3731], ["Si", 0.9978, 0.2472, 0.3337], ["Ge", 0.2449, 0.9972, 0.3344], ["Si", 0.9956, 0.7497, 0.3341], ["Ge", 0.2475, 0.4974, 0.3344], ["Si", 0.4936, 0.2433, 0.3346], ["Ge", 0.748, 0.9986, 0.3363], ["Si", 0.4968, 0.7486, 0.3327], ["Ge", 0.7446, 0.4969, 0.3315], ["Si", 0.1236, 0.1264, 0.2912], ["Si", 0.3764, 0.3736, 0.2912], ["Si", 0.1236, 0.6264, 0.2912], ["Si", 0.3764, 0.8736, 0.2912], ["Si", 0.6236, 0.1264, 0.2912], ["Si", 0.8764, 0.3736, 0.2912], ["Si", 0.6236, 0.6264, 0.2912], ["Si", 0.8764, 0.8736, 0.2912], ["Si", 0.9986, 0.0014, 0.2505], ["Si", 0.2514, 0.2486, 0.2505], ["Si", 0.9986, 0.5014, 0.2505], ["Si", 0.2514, 0.7486, 0.2505], ["Si", 0.4986, 0.0014, 0.2505], ["Si", 0.7514, 0.2486, 0.2505], ["Si", 0.4986, 0.5014, 0.2505], ["Si", 0.7514, 0.7486, 0.2505], ["Ge", 0.1236, 0.3736, 0.2089], ["Si", 0.3764, 0.1264, 0.2089], ["Ge", 0.1236, 0.8736, 0.2089], ["Si", 0.3764, 0.6264, 0.2089], ["Ge", 0.6236, 0.3736, 0.2089], ["Si", 0.8764, 0.1264, 0.2089], ["Ge", 0.6236, 0.8736, 0.2089], ["Si", 0.8764, 0.6264, 0.2089], ["Si", 0.9986, 0.2486, 0.1664], ["Ge", 0.2514, 0.0014, 0.1664], ["Si", 0.9986, 0.7486, 0.1664], ["Ge", 0.2514, 0.5014, 0.1664], ["Si", 0.4986, 0.2486, 0.1664], ["Ge", 0.7514, 0.0014, 0.1664], ["Si", 0.4986, 0.7486, 0.1664], ["Ge", 0.7514, 0.5014, 0.1664], ["Si", 0.1236, 0.1264, 0.1248], ["Si", 0.3764, 0.3736, 0.1248], ["Si", 0.1236, 0.6264, 0.1248], ["Si", 0.3764, 0.8736, 0.1248], ["Si", 0.6236, 0.1264, 0.1248], ["Si", 0.8764, 0.3736, 0.1248], ["Si", 0.6236, 0.6264, 0.1248], ["Si", 0.8764, 0.8736, 0.1248], ["Si", 0.9957, 0.0063, 0.0835], ["Si", 0.2464, 0.2561, 0.082], ["Si", 0.0017, 0.4998, 0.0827], ["Si", 0.2577, 0.746, 0.0864], ["Si", 0.4995, 0.0058, 0.0855], ["Si", 0.7511, 0.2488, 0.0841], ["Si", 0.4971, 0.5036, 0.0832], ["Si", 0.7515, 0.7513, 0.0835], ["Ge", 0.1237, 0.3793, 0.0352], ["Si", 0.3871, 0.1402, 0.0451], ["Ge", 0.1318, 0.8757, 0.0493], ["Si", 0.3861, 0.6402, 0.0412], ["Ge", 0.6175, 0.3691, 0.0438], ["Si", 0.8828, 0.1399, 0.0399], ["Ge", 0.6263, 0.8838, 0.0437], ["Si", 0.8819, 0.6321, 0.0429], ["Si", 0.9734, 0.2772, 0.9914], ["Ge", 0.2794, 0.9877, 0.0103], ["Si", 0.0247, 0.7499, 0.0059], ["Ge", 0.2376, 0.5454, 0.9974], ["Si", 0.5098, 0.2437, 0.9963], ["Ge", 0.7275, 0.0374, 0.0005], ["Si", 0.4914, 0.7871, 0.9992], ["Ge", 0.7617, 0.4843, 0.0057], ["O", 0.5146, 0.9896, 0.7827], ["O", 0.1673, 0.3492, 0.6134], ["O", 0.349, 0.5202, 0.6114], ["Al", 0.4471, 0.4739, 0.5696], ["O", 0.4798, 0.418, 0.878], ["O", 0.4133, 0.0851, 0.9131], ["O", 0.6198, 0.6172, 0.4302], ["Al", 0.9815, 0.5928, 0.569], ["O", 0.21, 0.3272, 0.8068], ["Si", 0.7468, 0.272, 0.8784], ["O", 0.232, 0.165, 0.538], ["O", 0.1056, 0.9415, 0.5643], ["O", 0.7446, 0.4132, 0.8886], ["Si", 0.0934, 0.9473, 0.613], ["Al", 0.3817, 0.4144, 0.9239], ["Al", 0.7419, 0.0412, 0.8965], ["O", 0.6455, 0.1883, 0.9032], ["O", 0.68, 0.5309, 0.9629], ["Al", 0.353, 0.3423, 0.8409], ["O", 0.9493, 0.1547, 0.5436], ["O", 0.9065, 0.8866, 0.7282], ["Al", 0.5261, 0.9055, 0.7335], ["O", 0.1089, 0.8795, 0.8387], ["Al", 0.0574, 0.2665, 0.8144], ["Si", 0.8507, 0.802, 0.6225], ["Si", 0.196, 0.4922, 0.6204], ["O", 0.7731, 0.9936, 0.9483], ["Si", 0.1452, 0.0023, 0.8107], ["Al", 0.6421, 0.6634, 0.7775], ["O", 0.6298, 0.5307, 0.8142], ["O", 0.0234, 0.5315, 0.4532], ["O", 0.9672, 0.8523, 0.9771], ["O", 0.856, 0.1661, 0.8844], ["O", 0.5938, 0.4771, 0.5868], ["Al", 0.5717, 0.4114, 0.7819], ["O", 0.1636, 0.5197, 0.6673], ["O", 0.5612, 0.8733, 0.5443], ["Si", 0.1152, 0.4471, 0.8769], ["Si", 0.4457, 0.0391, 0.6679], ["Al", 0.0633, 0.2474, 0.6317], ["O", 0.5738, 0.7595, 0.9599], ["O", 0.073, 0.7449, 0.8946], ["Al", 0.2688, 0.8289, 0.6807], ["Al", 0.8683, 0.0233, 0.5141], ["O", 0.7024, 0.2639, 0.8318], ["O", 0.0079, 0.9773, 0.9075], ["O", 0.5381, 0.5748, 0.6722], ["O", 0.3117, 0.2568, 0.4628], ["Al", 0.446, 0.6287, 0.7196], ["Al", 0.7247, 0.4855, 0.5571], ["O", 0.4451, 0.6014, 0.5336], ["O", 0.1076, 0.4864, 0.748], ["O", 0.2282, 0.0667, 0.9674], ["Al", 0.7923, 0.7716, 0.7129], ["O", 0.6583, 0.2865, 0.7586], ["Al", 0.3521, 0.2278, 0.5132], ["O", 0.1248, 0.5521, 0.8416], ["O", 0.503, 0.1585, 0.5192], ["O", 0.7314, 0.8825, 0.6122], ["Al", 0.623, 0.4992, 0.868], ["O", 0.6106, 0.1405, 0.9845], ["O", 0.8514, 0.8792, 0.5316], ["Al", 0.561, 0.7046, 0.5467], ["Al", 0.0502, 0.8488, 0.7465], ["O", 0.7152, 0.0764, 0.5172], ["O", 0.2611, 0.3432, 0.7194], ["O", 0.314, 0.5832, 0.7491], ["Al", 0.3736, 0.2392, 0.7082], ["O", 0.037, 0.3225, 0.865], ["Al", 0.8863, 0.8821, 0.933], ["Al", 0.6412, 0.2213, 0.7082], ["Al", 0.1232, 0.4077, 0.702], ["O", 0.2928, 0.0138, 0.8131], ["O", 0.396, 0.9254, 0.6994], ["O", 0.5213, 0.7289, 0.6004], ["O", 0.0943, 0.1029, 0.6141], ["O", 0.7616, 0.055, 0.782], ["O", 0.127, 0.1263, 0.4338], ["O", 0.1565, 0.773, 0.7143], ["O", 0.3161, 0.5294, 0.9513], ["O", 0.6837, 0.8974, 0.7212], ["O", 0.1182, 0.6544, 0.9841], ["Al", 0.5166, 0.1263, 0.8782], ["O", 0.8011, 0.8919, 0.8824], ["Al", 0.7607, 0.7518, 0.8591], ["O", 0.3862, 0.3787, 0.5326], ["O", 0.9657, 0.8958, 0.63], ["O", 0.8649, 0.3787, 0.4282], ["O", 0.4316, 0.4909, 0.4548], ["O", 0.2452, 0.9189, 0.9047], ["O", 0.7996, 0.7418, 0.4615], ["Al", 0.3556, 0.5078, 0.499], ["O", 0.0675, 0.7212, 0.7807], ["O", 0.5564, 0.0833, 0.6987], ["O", 0.7283, 0.3204, 0.5421], ["Al", 0.5814, 0.8825, 0.5999], ["O", 0.9401, 0.0227, 0.4673], ["O", 0.2587, 0.3946, 0.8845], ["O", 0.3621, 0.7016, 0.6755], ["O", 0.5634, 0.5182, 0.7416], ["O", 0.7681, 0.6593, 0.747], ["O", 0.2051, 0.8989, 0.6401], ["O", 0.3825, 0.8798, 0.9876], ["O", 0.111, 0.9799, 0.7644], ["Si", 0.4034, 0.0926, 0.7951], ["O", 0.3524, 0.8633, 0.432], ["Al", 0.8599, 0.2699, 0.6726], ["O", 0.7964, 0.1455, 0.7028], ["O", 0.8396, 0.7141, 0.9319], ["Si", 0.0993, 0.6163, 0.4833], ["Al", 0.8732, 0.2869, 0.5658], ["Al", 0.6037, 0.4498, 0.6934], ["Al", 0.6523, 0.2222, 0.5079], ["Al", 0.6822, 0.6667, 0.9386], ["O", 0.8838, 0.6977, 0.5897], ["O", 0.0193, 0.2965, 0.6826], ["Al", 0.7995, 0.0075, 0.7313], ["O", 0.7303, 0.3565, 0.6827], ["O", 0.7085, 0.6372, 0.5341], ["O", 0.1663, 0.7252, 0.4582], ["O", 0.1215, 0.5766, 0.5904], ["O", 0.6548, 0.6509, 0.8852], ["Al", 0.5697, 0.0036, 0.5117], ["O", 0.8252, 0.7318, 0.6648], ["Al", 0.0267, 0.1697, 0.8987], ["O", 0.6822, 0.796, 0.813], ["O", 0.4437, 0.3105, 0.9586], ["O", 0.8692, 0.3792, 0.9845], ["O", 0.4895, 0.9824, 0.6261], ["Al", 0.1611, 0.6368, 0.7451], ["O", 0.9287, 0.2725, 0.784], ["O", 0.0388, 0.5045, 0.9139], ["O", 0.3446, 0.1435, 0.6673], ["O", 0.5161, 0.7474, 0.749], ["O", 0.4367, 0.1869, 0.8344], ["Al", 0.9573, 0.6357, 0.906], ["O", 0.1867, 0.1505, 0.896], ["O", 0.6186, 0.0145, 0.8582], ["Al", 0.782, 0.2222, 0.7887], ["O", 0.9902, 0.6547, 0.5175], ["Al", 0.4454, 0.6362, 0.6352], ["O", 0.4159, 0.4019, 0.7948], ["Al", 0.2689, 0.4254, 0.767], ["Al", 0.1053, 0.099, 0.5554], ["Si", 0.1117, 0.8863, 0.8898], ["O", 0.8872, 0.4569, 0.566], ["Al", 0.8378, 0.7371, 0.5126], ["O", 0.0063, 0.2165, 0.9493], ["Al", 0.0527, 0.6951, 0.8343], ["O", 0.5314, 0.978, 0.4629], ["O", 0.8999, 0.6693, 0.8533], ["Si", 0.2719, 0.0598, 0.9208], ["O", 0.5102, 0.3178, 0.6966], ["O", 0.6836, 0.2557, 0.4587], ["Al", 0.6553, 0.9575, 0.8104], ["O", 0.0688, 0.1123, 0.8289], ["O", 0.8999, 0.2611, 0.6194], ["O", 0.2042, 0.541, 0.5053], ["O", 0.3824, 0.1661, 0.7551]]}, "structure_after_r2scan": {"lattice_angstrom": [[10.99, 0.0, 0.0], [0.0, 10.99, 0.0], [0.0, 0.0, 33.019]], "sites_fractional": [["Si", 0.0091, 0.0378, 0.421], ["Si", 0.2417, 0.2139, 0.4201], ["Si", 0.9726, 0.4704, 0.4093], ["Si", 0.2468, 0.7703, 0.4156], ["Si", 0.4715, 0.9513, 0.4179], ["Si", 0.7587, 0.2821, 0.4149], ["Si", 0.5094, 0.529, 0.4125], ["Si", 0.7345, 0.7085, 0.417], ["Ge", 0.1313, 0.3609, 0.3777], ["Si", 0.3798, 0.1122, 0.378], ["Ge", 0.1041, 0.8816, 0.3781], ["Si", 0.3655, 0.6342, 0.3743], ["Ge", 0.6117, 0.3774, 0.374], ["Si", 0.87, 0.1344, 0.3771], ["Ge", 0.6258, 0.8605, 0.3777], ["Si", 0.8723, 0.6183, 0.3717], ["Si", 0.9991, 0.2473, 0.3331], ["Ge", 0.2464, 0.9973, 0.3339], ["Si", 0.9961, 0.749, 0.333], ["Ge", 0.2483, 0.4976, 0.3336], ["Si", 0.4942, 0.2427, 0.3337], ["Ge", 0.7492, 0.9991, 0.3351], ["Si", 0.4977, 0.7483, 0.3321], ["Ge", 0.7448, 0.4963, 0.3306], ["Si", 0.1236, 0.1264, 0.2912], ["Si", 0.3764, 0.3736, 0.2912], ["Si", 0.1236, 0.6264, 0.2912], ["Si", 0.3764, 0.8736, 0.2912], ["Si", 0.6236, 0.1264, 0.2912], ["Si", 0.8764, 0.3736, 0.2912], ["Si", 0.6236, 0.6264, 0.2912], ["Si", 0.8764, 0.8736, 0.2912], ["Si", 0.9986, 0.0014, 0.2505], ["Si", 0.2514, 0.2486, 0.2505], ["Si", 0.9986, 0.5014, 0.2505], ["Si", 0.2514, 0.7486, 0.2505], ["Si", 0.4986, 0.0014, 0.2505], ["Si", 0.7514, 0.2486, 0.2505], ["Si", 0.4986, 0.5014, 0.2505], ["Si", 0.7514, 0.7486, 0.2505], ["Ge", 0.1236, 0.3736, 0.2089], ["Si", 0.3764, 0.1264, 0.2089], ["Ge", 0.1236, 0.8736, 0.2089], ["Si", 0.3764, 0.6264, 0.2089], ["Ge", 0.6236, 0.3736, 0.2089], ["Si", 0.8764, 0.1264, 0.2089], ["Ge", 0.6236, 0.8736, 0.2089], ["Si", 0.8764, 0.6264, 0.2089], ["Si", 0.9986, 0.2486, 0.1664], ["Ge", 0.2514, 0.0014, 0.1664], ["Si", 0.9986, 0.7486, 0.1664], ["Ge", 0.2514, 0.5014, 0.1664], ["Si", 0.4986, 0.2486, 0.1664], ["Ge", 0.7514, 0.0014, 0.1664], ["Si", 0.4986, 0.7486, 0.1664], ["Ge", 0.7514, 0.5014, 0.1664], ["Si", 0.1236, 0.1264, 0.1248], ["Si", 0.3764, 0.3736, 0.1248], ["Si", 0.1236, 0.6264, 0.1248], ["Si", 0.3764, 0.8736, 0.1248], ["Si", 0.6236, 0.1264, 0.1248], ["Si", 0.8764, 0.3736, 0.1248], ["Si", 0.6236, 0.6264, 0.1248], ["Si", 0.8764, 0.8736, 0.1248], ["Si", 0.9975, 0.0035, 0.0834], ["Si", 0.2483, 0.2535, 0.0819], ["Si", 0.0032, 0.497, 0.0823], ["Si", 0.2575, 0.7458, 0.0859], ["Si", 0.5022, 0.0033, 0.0852], ["Si", 0.7503, 0.2473, 0.0839], ["Si", 0.4977, 0.5018, 0.083], ["Si", 0.7529, 0.7492, 0.0835], ["Ge", 0.1251, 0.3741, 0.0344], ["Si", 0.3857, 0.134, 0.0443], ["Ge", 0.13, 0.8723, 0.0475], ["Si", 0.3848, 0.6359, 0.0405], ["Ge", 0.6159, 0.3663, 0.0427], ["Si", 0.8819, 0.1349, 0.0396], ["Ge", 0.6265, 0.8782, 0.0426], ["Si", 0.8807, 0.6275, 0.0424], ["Si", 0.9725, 0.2721, 0.9926], ["Ge", 0.2801, 0.9812, 0.0094], ["Si", 0.0259, 0.7401, 0.0052], ["Ge", 0.2382, 0.5384, 0.9972], ["Si", 0.5101, 0.2355, 0.9962], ["Ge", 0.7268, 0.0331, 0.0007], ["Si", 0.4893, 0.7813, 0.9989], ["Ge", 0.7631, 0.4784, 0.0053], ["O", 0.5255, 0.9713, 0.7822], ["O", 0.1788, 0.3278, 0.6082], ["O", 0.3623, 0.4996, 0.6082], ["Al", 0.4593, 0.4574, 0.5653], ["O", 0.4802, 0.4072, 0.8765], ["O", 0.41, 0.073, 0.9112], ["O", 0.6215, 0.616, 0.4288], ["Al", 0.9951, 0.5775, 0.5661], ["O", 0.2181, 0.3149, 0.8049], ["Si", 0.7481, 0.2632, 0.8768], ["O", 0.2455, 0.1405, 0.536], ["O", 0.1202, 0.9184, 0.5637], ["O", 0.7463, 0.4045, 0.8863], ["Si", 0.1062, 0.9262, 0.6121], ["Al", 0.3812, 0.4024, 0.9234], ["Al", 0.7424, 0.0328, 0.8962], ["O", 0.6461, 0.1806, 0.9013], ["O", 0.6826, 0.5194, 0.9611], ["Al", 0.3584, 0.3301, 0.8397], ["O", 0.9633, 0.1358, 0.5417], ["O", 0.9196, 0.866, 0.7299], ["Al", 0.5392, 0.8851, 0.7335], ["O", 0.112, 0.8692, 0.8366], ["Al", 0.0653, 0.2537, 0.8125], ["Si", 0.8644, 0.781, 0.623], ["Si", 0.2094, 0.4704, 0.616], ["O", 0.7732, 0.9852, 0.9474], ["Si", 0.1577, 0.9858, 0.8077], ["Al", 0.6539, 0.6521, 0.7796], ["O", 0.6326, 0.5171, 0.8126], ["O", 0.0268, 0.5346, 0.4497], ["O", 0.9689, 0.8347, 0.9733], ["O", 0.8575, 0.1572, 0.8832], ["O", 0.6061, 0.4605, 0.5826], ["Al", 0.5836, 0.391, 0.7808], ["O", 0.1775, 0.4953, 0.663], ["O", 0.5734, 0.8567, 0.5426], ["Si", 0.1177, 0.4317, 0.8761], ["Si", 0.4582, 0.0135, 0.6674], ["Al", 0.0765, 0.2274, 0.6286], ["O", 0.5702, 0.7486, 0.9592], ["O", 0.0741, 0.7318, 0.8912], ["Al", 0.2822, 0.8029, 0.6795], ["Al", 0.877, 0.0075, 0.5111], ["O", 0.7062, 0.2557, 0.8295], ["O", 0.007, 0.9656, 0.9054], ["O", 0.5526, 0.5494, 0.6691], ["O", 0.3104, 0.2507, 0.4618], ["Al", 0.4621, 0.604, 0.7181], ["Al", 0.7392, 0.4683, 0.5539], ["O", 0.4557, 0.5852, 0.5302], ["O", 0.1198, 0.4669, 0.7447], ["O", 0.2256, 0.057, 0.9658], ["Al", 0.8052, 0.7513, 0.7143], ["O", 0.668, 0.2642, 0.7562], ["Al", 0.3595, 0.2125, 0.5106], ["O", 0.1275, 0.5347, 0.8403], ["O", 0.5121, 0.1452, 0.5173], ["O", 0.743, 0.857, 0.612], ["Al", 0.6224, 0.4889, 0.8668], ["O", 0.6121, 0.1351, 0.9825], ["O", 0.865, 0.865, 0.5307], ["Al", 0.5725, 0.6871, 0.5437], ["Al", 0.0655, 0.8269, 0.7454], ["O", 0.7241, 0.061, 0.5148], ["O", 0.2746, 0.3231, 0.7167], ["O", 0.3272, 0.5623, 0.7479], ["Al", 0.385, 0.2153, 0.7067], ["O", 0.0409, 0.3071, 0.8634], ["Al", 0.8848, 0.8737, 0.9316], ["Al", 0.6537, 0.1965, 0.7063], ["Al", 0.137, 0.3882, 0.6991], ["O", 0.3053, 0.9925, 0.8123], ["O", 0.4099, 0.8993, 0.6985], ["O", 0.5327, 0.708, 0.5979], ["O", 0.1083, 0.0812, 0.6129], ["O", 0.7714, 0.0382, 0.7824], ["O", 0.1289, 0.1217, 0.4315], ["O", 0.1696, 0.7477, 0.7133], ["O", 0.3103, 0.5155, 0.9498], ["O", 0.6974, 0.8767, 0.7224], ["O", 0.1181, 0.6454, 0.9823], ["Al", 0.5169, 0.1144, 0.878], ["O", 0.8019, 0.8851, 0.8804], ["Al", 0.7656, 0.7383, 0.8616], ["O", 0.3912, 0.3638, 0.5299], ["O", 0.9774, 0.8783, 0.6295], ["O", 0.8663, 0.3799, 0.4272], ["O", 0.4406, 0.4782, 0.4521], ["O", 0.2439, 0.9055, 0.9034], ["O", 0.8012, 0.7393, 0.4594], ["Al", 0.3617, 0.4916, 0.4955], ["O", 0.08, 0.7009, 0.7802], ["O", 0.5688, 0.0571, 0.6985], ["O", 0.7427, 0.3029, 0.5398], ["Al", 0.5943, 0.8608, 0.598], ["O", 0.9472, 0.0096, 0.4644], ["O", 0.2611, 0.3787, 0.8832], ["O", 0.3778, 0.6776, 0.6739], ["O", 0.5715, 0.4882, 0.7382], ["O", 0.7777, 0.6406, 0.7485], ["O", 0.2162, 0.8751, 0.6396], ["O", 0.3827, 0.8752, 0.9854], ["O", 0.1335, 0.9562, 0.761], ["Si", 0.4137, 0.0742, 0.7945], ["O", 0.3538, 0.8647, 0.4301], ["Al", 0.8733, 0.2459, 0.6705], ["O", 0.8102, 0.1216, 0.7015], ["O", 0.834, 0.7056, 0.9267], ["Si", 0.1077, 0.611, 0.4803], ["Al", 0.8874, 0.2694, 0.563], ["Al", 0.6139, 0.4223, 0.6906], ["Al", 0.6619, 0.2072, 0.5054], ["Al", 0.6772, 0.6558, 0.938], ["O", 0.9011, 0.6761, 0.5913], ["O", 0.0334, 0.2757, 0.6797], ["Al", 0.8128, 0.9873, 0.7324], ["O", 0.7414, 0.3296, 0.6797], ["O", 0.7225, 0.6221, 0.5321], ["O", 0.174, 0.7237, 0.4573], ["O", 0.137, 0.557, 0.5862], ["O", 0.6501, 0.6401, 0.884], ["Al", 0.578, 0.9892, 0.5099], ["O", 0.8404, 0.7142, 0.6661], ["Al", 0.0253, 0.1605, 0.9006], ["O", 0.6896, 0.7821, 0.814], ["O", 0.4453, 0.299, 0.9573], ["O", 0.87, 0.3745, 0.9832], ["O", 0.505, 0.9599, 0.6256], ["Al", 0.1744, 0.6156, 0.7455], ["O", 0.9353, 0.2591, 0.7826], ["O", 0.0396, 0.4909, 0.9123], ["O", 0.3558, 0.1163, 0.6668], ["O", 0.5294, 0.7249, 0.748], ["O", 0.4421, 0.1717, 0.833], ["Al", 0.9594, 0.6235, 0.9059], ["O", 0.182, 0.1344, 0.8938], ["O", 0.6197, 0.0045, 0.8578], ["Al", 0.7903, 0.2064, 0.788], ["O", 0.9993, 0.6447, 0.5157], ["Al", 0.4598, 0.6133, 0.633], ["O", 0.4268, 0.3813, 0.793], ["Al", 0.2828, 0.4041, 0.7645], ["Al", 0.1184, 0.075, 0.5531], ["Si", 0.111, 0.8749, 0.8876], ["O", 0.9018, 0.4396, 0.5631], ["Al", 0.8477, 0.7262, 0.5091], ["O", 0.0062, 0.2109, 0.9499], ["Al", 0.0546, 0.6763, 0.8336], ["O", 0.5365, 0.9667, 0.4615], ["O", 0.9013, 0.6533, 0.8519], ["Si", 0.2691, 0.0467, 0.9196], ["O", 0.522, 0.2893, 0.6927], ["O", 0.6914, 0.2468, 0.4569], ["Al", 0.6645, 0.9429, 0.8117], ["O", 0.082, 0.0994, 0.822], ["O", 0.9129, 0.2408, 0.6168], ["O", 0.2113, 0.53, 0.5008], ["O", 0.3913, 0.1449, 0.7539]]}, "definitions": "The barrier for holes is the channel's valence edge less the insulator's, and that for electrons is the insulator's conduction edge less the channel's. By our own rule, the glass's valence edge passes over one filled level for every 20 anions, which in oxides usually puts it 0.2 to 0.7 eV under the highest, and with nitrogen can put it further. Its conduction edge passes over up to as many empty levels that are spread over fewer than ten atoms.", "notes_on_the_results": {"why_null": "On silicon, melts by this potential put the conduction edges of Al₂O₃, AlN and ZrO₂ 0.9 to 1.7 eV below those from internal photoemission. Si₃Ge wasn't compared, but its faces are mostly silicon, so its barriers are left null too where the cations are mostly Al or mostly Zr."}, "run_times": ["r²SCAN and HSE06 on the channel's crystal in our DFT code (8 atoms): 120 s on 16 vCPUs (Intel Xeon).", "melt, quench and vibrations of the glass with PET-MAD, 6 runs (117 atoms): 1,820 to 1,961 s each on 4 vCPUs (AMD EPYC).", "r²SCAN relaxation of the glass in our DFT code, 6 runs (117 atoms): 81 to 266 s each on 16 vCPUs (AMD EPYC).", "levels of the glass in our DFT code, once with HSE06 and twice with dielectric-dependent PBE0, 6 runs (117 atoms): 115 to 319 s each on 16 vCPUs (AMD EPYC).", "melt and quench of the insulator on the channel with PET-MAD, 10 runs (247 atoms): 1,087 to 2,044 s each on 16 vCPUs (AMD EPYC, Intel Xeon).", "r²SCAN relaxation of the stack in our DFT code, 10 runs (247 atoms): 104 to 274 s each on 16 vCPUs (AMD EPYC, Intel Xeon)."]}